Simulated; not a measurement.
{"formula": "AgZnCr4Se8", "space_group": "F-43m", "property": "vacancy", "of": {"defect": "Cr vacancy", "charge": 0}, "method": {"name": "r²SCAN supercell, relaxed in a fixed cell", "program": "dft", "known_error": "In 25 pure metals the vacancy's energy was 0.3 eV from the measured one on average and up to 1.1 eV off; no alloy or metallic compound was checked, and of magnetic compounds only two oxides, whose O vacancies were 0.3 and 0.9 eV too high."}, "notes": ["It is in a ferromagnetic supercell of 56 atoms that repeats every 10.6 Å.", "In the compound the chemical potential of Cr is at most its element's, and wherever it is lower, the vacancy costs less by as much.", "The remaining notes are on the crystal's structure and ground state.", "Without a U, r²SCAN can turn an insulating sulfide or selenide with moments into a metal, as r²SCAN did GaV₄S₈ in our tests, though most such metals had no gap in HSE06 either.", "r²SCAN can give a metal moments that are too large, or that the real one lacks, and can choose the wrong order."], "values": {"formation_energy_with_its_atom_put_in_its_element_eV": 4.24, "the_same_with_no_atom_moved_eV": 4.39, "element_as": "antiferromagnetic bcc Cr (space group Im-3m)", "change_of_net_moment_muB": -5.6}, "structure": {"cell": {"a": 10.609}, "sites": [["Ag", "4a", 0, 0, 0], ["Zn", "4c", 0.25, 0.25, 0.25], ["Cr", "16e", 0.6259, 0.6259, 0.6259], ["Se", "16e", 0.3844, 0.3844, 0.3844], ["Se", "16e", 0.8618, 0.8618, 0.8618]], "relaxed_in": "r²SCAN", "starting_structure": "a guess, made by putting other elements into another crystal's structure, and relaxing or resizing it with learned potentials"}, "ground_state": {"method": "r²SCAN", "program": "dft", "energy_above_hull_meV_per_atom": 6, "magnetic_order": "ferromagnetic"}, "notes_on_the_results": {"notes": ["Relaxing moves the nearest atoms: 6 Se by 0.05 Å outwards.", "A learned potential (PET-OMat) gave DFT its first guess, and found no other low minimum by pushing the atoms around this vacancy.", "The remaining notes are on the crystal's structure and ground state.", "The ground state's Fermi level lies about 0.3 eV below a gap of about 0.8 eV, with 1 hole between them for every 14 atoms."]}, "run_times": {"this_property": ["The learned potential PET-OMat, relaxations of a supercell with a vacancy (55 atoms, 1 defect position): 45 s on 16 vCPUs (AMD EPYC).", "r²SCAN relaxation in a fixed cell, 2 runs (3×3×3 k-mesh, spin-polarised, 4 steps): 1.9 min (56 atoms) and 2.8 min (55 atoms) on 16 vCPUs (Intel Xeon).", "r²SCAN single point, 3 runs (spin-polarised): from 23 s (14 atoms, 8×8×8 k-mesh) to 4.1 min (55 atoms, 128 k-points) on 16 vCPUs (Intel Xeon), summing to 6.2 min.", "r²SCAN single point (14 atoms, 108 k-points, spin-polarised): 32 s on 4 vCPUs (Intel Xeon).", "Together these used 3.2 vCPU-hours.", "Its runs, timed or not, include those on the perfect crystal, but not any shared ones behind its element's energy."]}}